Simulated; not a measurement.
{"formula": "Sc2W2C3", "space_group": "C2/m", "property": "Bader charges", "method": {"name": "r²SCAN, with Bader's analysis of the density", "program": "our DFT code", "known_error": "In our tests on over 100 crystals, our DFT code's and VASP's mean charges of an element differed by 0.01 e in the median, and by about 0.3 e at most, in perchlorates, where our DFT code's match a calculation with all the electrons."}, "notes": ["A Bader charge is not an oxidation state: in a salt it's usually smaller, and in an alloy it also counts how the atoms share the space.", "Our own script averages the atoms' charges, and gives any maximum of the density on a bond between two like atoms of a non-metal or metalloid to those atoms.", "Electrons between the atoms, as in an electride, count as an atom's unless the density has a maximum there.", "The values leave out spin–orbit coupling."], "caution": "The crystal's structure or ground state is in some doubt; see the notes after the results.", "structure": {"cell": {"a": 11.106, "b": 3.255, "c": 5.433, "beta": 111.76}, "sites": [["Sc", "4i", 0.3792, 0, 0.6881], ["W", "4i", 0.1426, 0, 0.8529], ["C", "2a", 0, 0, 0], ["C", "4i", 0.2703, 0, 0.255]], "relaxed_in": "r²SCAN", "starting_structure": "a guess, made by putting other elements into a structure that a learned potential had relaxed, and scaling its cell"}, "values": {"mean_charges_e": {"Sc": 1.67, "W": 1.03, "C": -1.8}, "mean_basin_volumes_Å3": {"Sc": 9.9, "W": 16.5, "C": 12.8}}, "ground_state": {"method": "r²SCAN", "program": "our DFT code", "energy_above_hull_meV_per_atom": 57, "magnetic_order": "none"}, "notes_on_the_results": {"notes": ["The remaining notes are on the crystal's structure and ground state.", "The crystal lies 57 meV per atom above another structure of this formula, one from OQMD in space group C2/m too but with its atoms arranged differently."]}, "run_times": {"this_property": ["Our DFT code, r²SCAN single point with Bader charges (7 atoms, 1,024 k-points): 14 s on 16 vCPUs (Intel Xeon)."]}}